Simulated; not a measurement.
{"formula": "Ca4ZnCoSi4O14", "space_group": "P-4", "property": "magnetic ground state among collinear orders", "method": {"name": "r²SCAN+U (U = 2.3 eV on Co)", "program": "dft", "known_error": "On oxides and halides with a U in our tests, it told rightly whether a magnet has a net moment or is an antiferromagnet in 158 of 184, missed measured ordered moments by 0.3 μB on average, and gave an order to 10 of 11 that really have none. Its competing phases and elements may have used one too. Put on one zero, their energies agreed within 0.13 meV per atom in nine of ten, but about one magnetic run in fifty ended in another state."}, "notes": ["The moments are spins alone, and a site's is that within a sphere whose radius is about 0.4 of its atom's shortest bond.", "A label such as O4 counts that element's sites, in the structure's order.", "In our tests on oxides, the gap in r²SCAN with a U missed measured ones by 0.5 eV on average, and was about as often too wide as too narrow."], "caution": "Some of these results are doubtful; see the notes after them.", "structure": {"cell": {"a": 7.821, "c": 4.997}, "sites": [["Ca", "4h", 0.1682, 0.3311, 0.4977], ["Zn", "1a", 0, 0, 0], ["Co", "1c", 0.5, 0.5, 0], ["Si", "4h", 0.1403, 0.6414, 0.9321], ["O", "2g", 0, 0.5, 0.8157], ["O", "4h", 0.0807, 0.8148, 0.7785], ["O", "4h", 0.1424, 0.6419, 0.2517], ["O", "4h", 0.3137, 0.5834, 0.7768]], "relaxed_in": "r²SCAN+U (U = 2.3 eV on Co)", "starting_structure": "a calculated one from the Alexandria database"}, "values": {"magnetic_order": "ferromagnetic", "kind_of_order_is_decided_in_this_method": false, "net_moment_μB_per_formula_unit": 3.0, "magnetisation_T": 0.11, "site_moments_μB": {"Co": 2.5, "O4": 0.04}}, "ground_state": {"method": "r²SCAN+U", "program": "dft", "energy_above_hull_meV_per_atom": 11}, "notes_on_the_results": {"notes": ["The lowest orders that were compared lie within 1 meV per magnetic atom of each other, so in this method the crystal would order only below about 10 K, if at all, unless other pairs of spins couple more strongly.", "The magnetic order is undecided, since the lowest states are too close to rank with confidence. One of them has opposed spins and no net moment, and the values are for another.", "This is the lowest state found from seven collinear starts. With the full k-points, and relaxed only where that promised a gain, the best other state, in which the share of Co–Co pairs that are opposed is none at 5.00 Å and half at 7.82 Å, lies within 0.1 meV per Co of it.", "The electrons with a U may settle in several states, and this is the lowest that a search found in this cell."]}}